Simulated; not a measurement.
{"formula": "Co2Pd3", "space_group": "R-3m", "property": "magnetocrystalline anisotropy and orbital moments", "method": {"name": "r²SCAN with spin–orbit coupling, in the projected form, by second variation, summed by tetrahedra", "program": "dft", "known_error": "On 20 ferromagnetic metals in our tests, given their measured structures and orders, it had the measured easy direction for 16 and the anisotropy constant within a factor of two for 10, but another order can reverse its sign. r²SCAN has no unique form for spins that can tilt. On 60 random magnets with small cells, in the DFT code but with smearing, older PAW data and coarser k-meshes, the spin–orbit part in its multicollinear form, which we trust less, differed from the projected form's by a median of 21%, and had the other sign for 6. In the projected form, second variation came within 10% of self-consistent runs for 56 of the 58 of those that had both."}, "notes": ["The anisotropy is for 0 K, and includes the dipolar energy. We haven't tested the orbital moments against measurements.", "An element's sites are numbered as they come in the structure.", "The remaining notes are on the crystal's structure and ground state.", "r²SCAN puts the magnetic metals Cr, Fe and Co too low in energy beside many of their compounds, so one that has been made can seem unstable, most of all where that element is among its competing phases.", "r²SCAN can give a metal moments that are too large, or that the real one lacks, and can choose the wrong order."], "caution": "Some of these results are doubtful; see the notes after them.", "values": {"anisotropy_constant_MJ_per_m3": 0.14, "anisotropy_energy_meV_per_magnetic_atom": 0.029, "easy_axis": "c", "direction_is_clear_of_the_k_point_error": false, "spin_magnetisation_T": 0.82, "orbital_moments_μB": {"spins along c": {"Co": 0.091, "Pd1": 0.026, "Pd2": 0.036}, "spins along a": {"Co": 0.086, "Pd1": 0.025, "Pd2": 0.032}}}, "structure": {"cell": {"a": 2.692, "c": 32.246}, "sites": [["Co", "6c", 0, 0, 0.1959], ["Pd", "3a", 0, 0, 0], ["Pd", "6c", 0, 0, 0.406]], "relaxed_in": "r²SCAN", "starting_structure": "a calculated one from the Alexandria database"}, "ground_state": {"method": "r²SCAN", "program": "dft", "energy_above_hull_meV_per_atom": 74, "magnetic_order": "ferromagnetic"}, "notes_on_the_results": {"notes": ["Spin–orbit coupling is added to the collinear state by second variation. In r²SCAN the spin moments within atomic spheres are Co 2.11, Pd1 0.23, Pd2 0.28 μB.", "The easy axis comes out as c. Spins at right angles to it, along a, cost 0.0292 meV per magnetic atom more, so K = 0.139 MJ/m³, to within about 0.088 from the k-points and how they are summed. K is too near its error, so which direction is easier isn't settled.", "In meV per magnetic atom, the energy along a less that along c is made of +0.061 from spin–orbit coupling in second variation with smearing, +0.014 from removing the smearing and −0.045 from the dipolar fields between the atoms (without a sample's shape). Half the change in each element's spin–orbit energy is Co −0.026, Pd +0.089. That splits what two elements cause together equally between them, and would add up to the first part if second order were exact.", "Orbital moments are means over a site's atoms, projected on orthogonalised (Löwdin) atomic orbitals, in second variation, and positive where parallel to the atom's spin.", "The anisotropy field 2|K|/M would be 0.42 T and the hardness 0.51, but no field, magnetic hardness or energy product is given as a value, since K's sign isn't settled.", "The dipolar part is summed over the spin density of the run without spin–orbit coupling. It leaves out each atom's field on itself, taking an atom to be all the points that lie nearest to it.", "In its projected form, r²SCAN sees the spin density only along the direction that is being tested, so a tilt of the spins away from that direction has no exchange field.", "The finest k-mesh has 18,225 points. The directions' energies are summed on it by tetrahedra, which have no smearing but converge more slowly with the k-mesh. The density, the spin and orbital moments and the elements' shares have a Gaussian smearing of 0.1 eV. The PAW data and the cutoff, of 561 eV, are the defaults of the DFT code."]}, "run_times": {"this_property": ["r²SCAN single point (5 atoms, 675 k-points, spin-polarised): 24 s on 4 vCPUs (Intel Xeon).", "NumPy and SciPy, dipolar sum over the spin density: 3 s on 4 vCPUs (Intel Xeon).", "r²SCAN single point with force-theorem magnetic anisotropy, continued from the converged state, 2 runs (5 atoms, 675 k-points, spin-polarised): 2.0 min (5,400-point k-mesh for the non-self-consistent bands) and 6.2 min (18,225-point k-mesh for the non-self-consistent bands) on 4 vCPUs (Intel Xeon).", "Together these used 35 vCPU-minutes."]}}